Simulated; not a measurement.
{"material": "amorphous Ge₂₅In₁₃Se₆₂", "nominal_atomic_percent": {"Ge": 25.0, "In": 13.0, "Se": 62.0}, "how_its_cells_were_made": "A learned potential (a NEP) cooled 6 melts of about 100 atoms (starting temperature 1200 K) at 0.7 K/ps, under 0.3 GPa, and another, PET-MAD, annealed them. VASP, in r²SCAN+rVV10 without spin, then relaxed each glass's atoms and volume at 0 K. The melts were cooled under a load, which was chosen to bring six trial glasses near their measured densities. So fast a quench leaves more disorder than a real glass has, and the composition may really crystallise or unmix.", "cell": "Number 1 of 6. One cell's values scatter about the glass's.", "atoms_in_the_cell": {"Ge": 24, "In": 12, "Se": 60}, "structure": {"method": "A learned potential's quench, last relaxed in r²SCAN+rVV10 by our DFT code.", "cubic_cell_side_angstrom": 13.863, "positions_angstrom": {"Ge": [[13.71, 8.64, 10.81], [4.63, 0.64, 12.82], [11.76, 1.99, 6.12], [12.54, 5.62, 4.55], [4.86, 5.22, 3.57], [7.11, 8.62, 11.83], [7.45, 11.78, 6.74], [4.54, 7.74, 0.54], [13.3, 12.26, 10.65], [1.72, 4.72, 11.09], [8.06, 1.56, 8.26], [12.32, 5.68, 12.15], [8.0, 0.87, 13.31], [10.04, 12.8, 8.72], [10.56, 2.9, 0.1], [6.03, 4.4, 8.14], [8.84, 11.17, 3.33], [0.74, 10.06, 0.12], [2.99, 10.53, 2.51], [9.89, 8.28, 3.23], [1.15, 3.1, 4.28], [4.1, 1.71, 6.19], [8.04, 6.46, 5.95], [4.57, 7.64, 7.11]], "In": [[11.8, 13.59, 13.29], [6.53, 11.45, 9.94], [13.15, 6.77, 8.23], [9.19, 6.47, 9.36], [4.33, 3.92, 13.78], [4.54, 11.06, 13.25], [4.16, 1.1, 2.51], [12.9, 10.14, 3.28], [1.31, 13.06, 5.16], [13.52, 1.51, 9.43], [2.01, 9.16, 5.62], [10.77, 0.98, 3.2]], "Se": [[5.6, 3.25, 2.07], [11.16, 11.69, 11.45], [6.62, 6.98, 13.54], [10.51, 5.23, 13.6], [1.51, 0.99, 3.13], [4.02, 5.61, 8.19], [13.82, 10.82, 5.68], [3.2, 3.89, 5.28], [5.38, 12.15, 7.68], [10.18, 6.58, 6.94], [2.75, 1.8, 13.68], [0.2, 4.24, 12.85], [10.24, 3.02, 4.68], [0.27, 4.66, 2.81], [6.19, 2.27, 12.13], [12.05, 7.5, 2.68], [6.93, 10.74, 4.66], [4.08, 7.68, 4.81], [12.37, 1.72, 1.21], [5.51, 8.95, 10.15], [5.29, 2.11, 8.32], [7.5, 4.6, 9.96], [8.1, 13.75, 10.1], [8.88, 13.31, 2.39], [8.59, 2.58, 1.29], [0.14, 0.31, 11.87], [2.37, 0.44, 7.18], [13.58, 12.91, 8.44], [10.22, 1.62, 12.02], [6.94, 7.96, 7.45], [8.78, 10.59, 8.34], [7.2, 10.88, 12.66], [12.24, 13.74, 5.14], [12.73, 7.93, 12.84], [12.41, 11.33, 0.99], [4.11, 12.81, 11.25], [13.8, 3.18, 6.33], [11.7, 5.18, 9.88], [3.29, 6.01, 1.61], [3.47, 11.58, 4.52], [8.75, 13.77, 6.45], [1.75, 3.08, 9.4], [1.38, 6.94, 9.95], [1.11, 10.63, 11.27], [1.36, 8.83, 2.62], [5.58, 13.4, 0.9], [3.09, 9.24, 7.99], [2.27, 12.0, 0.79], [3.2, 8.78, 12.8], [10.47, 10.08, 4.77], [8.21, 6.65, 3.6], [9.34, 8.22, 11.23], [3.93, 5.27, 11.65], [8.96, 9.61, 1.52], [7.06, 4.28, 6.0], [0.47, 6.77, 5.97], [5.15, 9.62, 1.93], [5.58, 0.74, 4.72], [11.11, 2.13, 8.4], [12.31, 9.11, 9.02]]}}, "density": {"method": "The volume that VASP's r²SCAN+rVV10 gave after the learned potential's quench.", "known_error": "It was about 4% under the measured density in 32 chalcogenide glasses and films.", "g_per_cm3": 4.9}, "thermal_conductivity": {"method": "Calculated by the harmonic theory of Allen and Feldman, in r²SCAN+rVV10 without spin, by our plane-wave PAW DFT code. That relaxed the cell's atoms again at its volume, to 0.003 eV/Å, and found its force constants by perturbation theory, at 300 eV and Γ. They were interpolated to 4×4×4 wavevectors, with the long-ranged forces of the Born charges. A mode's diffusivity sums its couplings to the others by the heat flux, and we gave that sum's delta function a Gaussian's standard deviation of 0.42 meV, which is four spacings of the lower half of the modes. The modes have Bose–Einstein statistics, and the structure is frozen at every temperature. Anharmonicity, the long free paths of sound waves, any electrons' heat and a film's interfaces are left out.", "known_error": "It usually reads low, and it failed its check on changes. For about 35 chalcogenide glasses and films at room temperature, it gave a median of about 0.75 of the measured value, and 0.6 to 1.15 for eight in ten. Most bulk selenides read about 0.7, as did Ge₂Sb₂Te₅, the best-measured film, while one laboratory's films and two Te-rich glasses mostly read high. It followed the changes among bulk Ge–Ga–Se glasses, but among like tellurides it did worse than assuming none. Other temperatures are unchecked, and many such glasses soften or crystallise below 600 K.", "at_300_k_w_per_m_k": 0.19, "along_x_y_and_z_at_300_k_w_per_m_k": [0.177, 0.205, 0.187], "by_temperature_w_per_m_k": {"100 K": 0.167, "150 K": 0.18, "200 K": 0.185, "250 K": 0.188, "300 K": 0.19, "400 K": 0.191, "500 K": 0.192, "600 K": 0.193}}, "dielectric_response": {"method": "Perturbation theory in r²SCAN+rVV10 by our DFT code, on one shifted k-point, with the ions' part from the harmonic modes at Γ. One soft mode can dominate that part in a cell.", "known_error": "These weren't checked against measurements, and defect levels in a quenched cell's gap can inflate them. In 99 chalcogenide cells the electronic constant was a median 6% above that of a method in VASP, and the static one 9%. In this cell, the program warned that the k-points may be too few for this response.", "electronic_dielectric_constant": 8.15, "static_dielectric_constant": 17.1, "mean_born_charges_e": {"Ge": 2.59, "In": 3.18, "Se": -1.67}}, "run_times": ["r²SCAN+rVV10 relaxation, perturbation theory with a field and Allen–Feldman sums in our DFT code (96 atoms): 975 s on 16 vCPUs (AMD EPYC)."]}